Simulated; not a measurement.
{"film": "amorphous Ga₂O₃", "defect": "one H in an oxygen vacancy", "method": "Plane-wave PAW DFT in VASP 6.6.1, with the potentials In_d, Ga_d_GW, Zn, O and H, at 450 eV, in a periodic amorphous cell of about 72 metal atoms, made self-consistent at the one k-point (¼, ¼, ¼). Each run begins with a rough one in PBEsol, which in a charged cell gives a BRMIX warning, as it starts from neutral atoms. Every run is a single point at a structure that r²SCAN relaxed in our DFT code, in a cell that a learned potential had quenched. A defect's structure is a minimum from a search about one site. It needn't be the lowest there, nor its charge the stable one. The cell has one defect for about 100 O, and a uniform background cancels any charge. Its O are matched to the perfect film's by the least movement, which also names any vacant site, and a distance from the defect is from the nearest of that site and its H. r²SCAN and LAK are meta-GGAs, and HSE06 is a screened hybrid. A shift is a core electron's binding energy, as XPS sees it, less its element's mean in the perfect cell. An initial-state shift has no hole, and is that of the depth of r²SCAN's 1s level, for the metals too. A shift with the hole comes from the cost in total energy of taking an electron from one atom's O 1s, In 3d, Ga 2p or Zn 2p shell and out of the cell, while the valence electrons relax, without spin, and the atoms and the other core electrons are held. That cost less the 1s level's depth is set against its mean over eight O, or two atoms of that metal, drawn at random from the perfect cell, and the difference is added to the initial-state shift. A defect's cell is aligned with the perfect one on the levels of the half of the atoms that lie furthest from the defect. The atoms described are any hydroxyl's O, the nearest metal to any H on metal and, where electrons are trapped, the nearby metal or pair of metals whose spheres gain most s electrons in r²SCAN. Beside an H, those must also match the metals that hold the electrons in our DFT code. If that leaves no O or no metal, the most changed one is added, which is that within 4 Å whose 1s level the defect moves most, up or down. In, Ga and Zn count as bonded to O within 2.65, 2.35 and 2.5 Å, and to H within 2.45, 2.2 and 2.25, and H to O within 1.3.", "film's_making": "The film is modelled by 8 cubic, periodic and stoichiometric cells of 180 atoms, with no surface and no hydrogen of their own. A learned potential cooled each from a melt, at 10 K/ps from 1,900 to 700 K, at no pressure. r²SCAN relaxed the cells to zero pressure, though a cube keeps a shear stress of about 1 GPa, and aged them: it put a vacancy (neutral, and +2) or a proton at each O, or a hydride beside each metal atom, relaxed, undid that and relaxed again, and kept any form that was over 0.04 eV lower with no O–O or metal–metal bond. A wider search can still find lower ones. A sputtered or ALD film isn't made so, and its structure may differ.", "known_errors": "An initial-state shift can have the wrong sign beside a defect: in our first 450 or so defects, r²SCAN's hole added 0.4 to 1.0 eV at a hydroxyl, and took 0.3 to 1.0 eV from a metal with trapped electrons, 0.2 ± 0.1 from a hydride's metal and 0.1 ± 0.2 from an O beside a vacancy. Beside a charged defect that was alone, with no free carriers, the shifts would be roughly 0.2 eV higher for each positive charge and lower for each negative one, which can be 100% of them, and that isn't added. The few drawn atoms leave the zero of the shifts with a hole unsure by about 0.04 eV, or 8% of a shift of 0.5 eV. In five defects' cells, a cutoff of 600 eV or four k-points moved r²SCAN's shifts by at most 0.01 eV, or 2% of their mean size. Between gases, such shifts were within about 5% of those of PySCF with all electrons, though each metal had only two or three gases. No larger cell was tried, and no second code has repeated a film.", "lab_check": "Against hydroxyls' measured O 1s shifts in eight crystalline hydroxides and oxyhydroxides, r²SCAN's were 14% (0.16 eV) off on average, mostly too small, which passes our bar of 25%. LAK's and HSE06's were 12% off. In amorphous InGaZnO₄, ZnGa₂O₄ and ZnAl₂O₄, seven separations of O 1s from a metal's line, less the same in that metal's own oxide, were 92% (0.23 eV) off in r²SCAN, which misses that bar, though the sources themselves scatter by 0.1 to 0.3 eV. The shifts of metal–metal bonds in GaSe and InSe had the right sign and were 33% too small, but are too few for a test. No shift at a vacancy or a hydride was checked.", "series": "XPS shifts: single H atoms in oxygen vacancies in amorphous Ga₂O₃", "cell": {"name": "cell 8, site 156", "atoms_with_no_defect": "Ga72 O108", "side_Å": 12.96, "film's_density_g/cm³": 5.26}, "charge": "−1", "hydrogen_is": "H on metal", "metals_about_the_vacant_site_in_the_perfect_film": "Ga3", "atoms_within_4_Å_of_the_defect_or_described_below,_by_their_numbers_in_this_cell,_xyz_in_Å": "the vacant site: 0.07 0.11 -0.37; H 179: 0.00 0.00 0.00; Ga 20: 0.72 -0.88 1.19; Ga 56: -1.46 1.17 -1.02; O 91: -0.45 0.55 -2.48; O 170: -0.67 -2.29 0.68; O 150: 2.13 0.47 1.33; Ga 14: 1.31 -0.58 -2.52; O 151: -1.78 1.85 0.66; Ga 1: -1.51 -1.97 -0.94; O 172: -0.07 -2.00 -2.09; O 95: -2.54 -0.43 -0.97; O 161: -0.21 -0.38 2.79; O 158: 2.63 -0.92 -1.16; O 110: 0.50 2.98 -0.33; Ga 58: -1.41 1.05 2.32; Ga 68: 1.79 2.26 0.84; O 98: 0.11 2.37 2.23; O 108: 1.90 -2.28 1.50; Ga 39: 3.44 0.22 0.04; O 173: -2.74 -0.35 2.26; O 163: 3.14 1.99 -0.52; O 135: -2.03 2.71 -1.90; Ga 18: -0.80 3.54 0.96; Ga 21: 1.60 1.55 -3.82", "about_this_form": ["Its H is bonded as at charge +1, and metals nearby trap the two further electrons. Except in Ga-rich films with no In, such forms nearly always lie over their site's form at +1 in HSE06, even with the Fermi level at the conduction edge."], "atoms": [{"line": "O 1s of atom 91", "is": "the most changed O within 4 Å", "neighbours_(and_how_many_O_each_metal_has)": "Ga at 1.87 Å (4 O), Ga at 1.87 Å (4 O), Ga at 2.10 Å (4 O)", "from_the_defect_Å": 2.22, "in_the_perfect_film": "Ga at 1.82 Å (4 O), Ga at 1.90 Å (4 O), Ga at 1.99 Å (5 O)", "moved_from_there_Å": 1.14, "initial-state_shift_in_r²SCAN_eV": -0.36, "of_which_the_change_from_the_perfect_film_eV": -0.81, "shift_with_the_hole_eV": {"r²SCAN": -0.71, "LAK": -0.74, "HSE06": -0.72}}, {"line": "Ga 2p of atom 20", "is": "the nearest metal to an H on metal", "neighbours": "O at 1.86, 1.93, 1.95 and 2.04 Å; H at 1.64 Å; nearest metal Ga at 3.09 Å", "from_the_defect_Å": 1.64, "in_the_perfect_film": "O at 1.86, 1.89, 1.92, 1.98 and 2.01 Å; nearest metal Ga at 3.12 Å", "moved_from_there_Å": 0.04, "initial-state_shift_in_r²SCAN_eV": -0.19, "of_which_the_change_from_the_perfect_film_eV": -0.18, "shift_with_the_hole_eV": {"r²SCAN": -0.41, "LAK": -0.39, "HSE06": -0.43}}, {"line": "Ga 2p of atom 21", "is": "a metal with a share of the trapped electrons", "neighbours": "O at 1.89, 1.90 and 1.93 Å; nearest metal Ga at 2.52 Å", "from_the_defect_Å": 4.05, "in_the_perfect_film": "O at 1.83, 1.85, 1.87, 1.99 and 2.22 Å; nearest metal Ga at 2.88 Å", "moved_from_there_Å": 0.59, "s_electrons_gained_in_r²SCAN": 0.1, "initial-state_shift_in_r²SCAN_eV": -0.21, "of_which_the_change_from_the_perfect_film_eV": -0.19, "shift_with_the_hole_eV": {"r²SCAN": -0.71, "LAK": -0.74, "HSE06": -0.76}}, {"line": "Ga 2p of atom 14", "is": "a metal with a share of the trapped electrons", "neighbours": "O at 1.92, 2.03, 2.10 and 2.14 Å; nearest metal Ga at 2.52 Å", "from_the_defect_Å": 2.58, "in_the_perfect_film": "O at 1.82, 1.83, 1.88 and 1.90 Å; nearest metal Ga at 3.07 Å", "moved_from_there_Å": 0.72, "s_electrons_gained_in_r²SCAN": 0.1, "initial-state_shift_in_r²SCAN_eV": 0.17, "of_which_the_change_from_the_perfect_film_eV": -0.03, "shift_with_the_hole_eV": {"r²SCAN": -0.32, "LAK": -0.29, "HSE06": -0.35}}], "other_atoms_within_4_Å": {"columns": "the atom (and its neighbours), its distance from the defect in Å, its initial-state shift in r²SCAN, and the change in that from the perfect film, in eV", "rows": ["Ga 56 (4 O and 1 H, was 4 O) 1.97 -0.06 -0.11", "O 170 (Ga3) 2.48 0.03 -0.27", "O 150 (Ga3) 2.55 -0.30 -0.13", "O 151 (Ga3) 2.65 -0.47 -0.05", "Ga 1 (4 O) 2.66 0.07 -0.15", "O 172 (Ga3) 2.73 -0.16 -0.44", "O 95 (Ga3) 2.74 0.36 -0.23", "O 161 (Ga3) 2.83 0.14 -0.12", "O 158 (Ga3) 2.86 -0.03 -0.33", "O 110 (Ga3) 2.90 0.40 -0.07", "Ga 58 (5 O) 2.91 -0.10 -0.06", "Ga 68 (5 O) 3.00 -0.23 -0.11", "O 98 (Ga4) 3.25 -0.15 -0.04", "O 108 (Ga3) 3.33 -0.38 -0.01", "Ga 39 (4 O) 3.40 -0.03 -0.14", "O 173 (Ga3) 3.57 -0.19 -0.05", "O 163 (Ga3) 3.60 -0.10 -0.07", "O 135 (Ga3) 3.68 -0.44 -0.28", "Ga 18 (5 O) 3.75 0.07 0.03"]}, "initial-state_shifts_in_r²SCAN_of_the_cell's_107_O": {"mean_change_from_the_perfect_film_of_the_14_within_4_Å_eV": -0.21, "greatest_eV": {"here": 0.67, "at_the_same_sites_in_the_perfect_film": 0.71}, "number_over_+0.8_eV": {"here": 0, "at_the_same_sites_in_the_perfect_film": 0}}, "rough_addition_to_the_shifts_beside_the_defect_if_it_were_alone,_with_no_background_or_free_carriers,_as_a_point_charge_in_the_film's_calculated_static_permittivity_eV": -0.24, "mean_seconds_for_one_hole_on_16_vCPUs,_with_the_last_two_starting_from_r²SCAN's_orbitals": {"the start in PBEsol": 286, "r²SCAN": 383, "LAK": 358, "HSE06": 2857}, "run_times": ["r²SCAN ground state, with core levels and field gradients, in VASP, 2 runs (180 atoms): 614 to 736 s each on 16 vCPUs (AMD EPYC).", "single points with a core hole in r²SCAN, then LAK, then HSE06, in VASP, 4 runs (180 atoms): 3,030 to 4,785 s each on 16 vCPUs (AMD EPYC, Intel Xeon).", "LAK ground state, with core levels and field gradients, in VASP (180 atoms): 467 s on 16 vCPUs (Intel Xeon).", "HSE06 ground state, with core levels and field gradients, in VASP (180 atoms): 3,570 s on 16 vCPUs (Intel Xeon)."]}